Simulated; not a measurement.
{"formula": "Ca13In6F43", "space_group": "R3", "property": "electric field gradients and quadrupole couplings", "method": {"name": "r²SCAN", "program": "dft", "known_error": "In our tests on 74 crystals, 83 quadrupole couplings of various elements lay typically 10% from the measured ones, and within 25% four times in five, though small ones can be far off."}, "notes": ["The gradients are for atoms at rest. Vzz is the tensor's principal value of largest size. A coupling is the size of eQVzz/h, for the isotope's tabulated quadrupole moment Q (Stone, IAEA, INDC(NDS)-0833, 2021). A site's number counts its element's sites in the structure's order.", "Spin–orbit coupling is left out, which can move the gradients at and beside In. In our tests it moved some heavy elements' by next to nothing, and Bi's in Bi₂Se₃ by over half."], "caution": "Some of these results are doubtful; see the notes after them.", "values": {"sites": {"Ca1": {"Vzz_1e21_V_per_m2": 3.43, "asymmetry": 0.0, "isotope": "43Ca", "quadrupole_coupling_size_MHz": 3.39, "highest_NQR_line_MHz": 0.725}, "Ca2": {"Vzz_1e21_V_per_m2": 1.48, "asymmetry": 0.47, "isotope": "43Ca", "quadrupole_coupling_size_MHz": 1.46, "highest_NQR_line_MHz": 0.305}, "Ca3": {"Vzz_1e21_V_per_m2": -0.9, "asymmetry": 0.48, "isotope": "43Ca", "quadrupole_coupling_size_MHz": 0.887, "highest_NQR_line_MHz": 0.185}, "Ca4": {"Vzz_1e21_V_per_m2": 1.95, "asymmetry": 0.3, "isotope": "43Ca", "quadrupole_coupling_size_MHz": 1.93, "highest_NQR_line_MHz": 0.409}, "Ca5": {"Vzz_1e21_V_per_m2": 0.68, "asymmetry": 0.91, "isotope": "43Ca", "quadrupole_coupling_size_MHz": 0.671, "highest_NQR_line_MHz": 0.131}, "In1": {"Vzz_1e21_V_per_m2": 6.42, "asymmetry": 0.21, "Vzz_axis": "at 68° to its shortest bond (to F)", "isotope": "115In", "quadrupole_coupling_size_MHz": 120, "highest_NQR_line_MHz": 19.9}, "In2": {"Vzz_1e21_V_per_m2": 6.34, "asymmetry": 0.18, "Vzz_axis": "at 67° to its shortest bond (to F)", "isotope": "115In", "quadrupole_coupling_size_MHz": 118, "highest_NQR_line_MHz": 19.7}, "F1": {"Vzz_1e21_V_per_m2": -3.32, "asymmetry": 0.0}, "F2": {"Vzz_1e21_V_per_m2": 6.39, "asymmetry": 0.23}, "F3": {"Vzz_1e21_V_per_m2": 3.99, "asymmetry": 0.33}, "F4": {"Vzz_1e21_V_per_m2": 4.05, "asymmetry": 0.17}, "F5": {"Vzz_1e21_V_per_m2": 0.86, "asymmetry": 0.97}, "F6": {"Vzz_1e21_V_per_m2": 3.4, "asymmetry": 0.44}, "F7": {"Vzz_1e21_V_per_m2": 4.26, "asymmetry": 0.17}, "F8": {"Vzz_1e21_V_per_m2": 8.02, "asymmetry": 0.22}, "F9": {"Vzz_1e21_V_per_m2": 0.92, "asymmetry": 0.32}, "F10": {"Vzz_1e21_V_per_m2": 3.72, "asymmetry": 0.34}, "F11": {"Vzz_1e21_V_per_m2": 9.87, "asymmetry": 0.32}, "F12": {"Vzz_1e21_V_per_m2": 3.05, "asymmetry": 0.36}, "F13": {"Vzz_1e21_V_per_m2": 3.97, "asymmetry": 0.32}, "F14": {"Vzz_1e21_V_per_m2": 3.68, "asymmetry": 0.24}, "F15": {"Vzz_1e21_V_per_m2": 8.03, "asymmetry": 0.05}}}, "structure": {"cell": {"a": 16.667, "c": 9.512}, "sites": [["Ca", "3a", 0, 0, 0], ["Ca", "9b", 0.0311, 0.7635, 0.3129], ["Ca", "9b", 0.0688, 0.5061, 0.6392], ["Ca", "9b", 0.0952, 0.3956, 0.2967], ["Ca", "9b", 0.1743, 0.7694, 0.6383], ["In", "9b", 0.0168, 0.8668, 0.6463], ["In", "9b", 0.1413, 0.0158, 0.2994], ["F", "3a", 0, 0, 0.4156], ["F", "9b", 0.0128, 0.9072, 0.2099], ["F", "9b", 0.0176, 0.8793, 0.8843], ["F", "9b", 0.0304, 0.7468, 0.5688], ["F", "9b", 0.038, 0.7569, 0.0591], ["F", "9b", 0.0664, 0.5012, 0.8831], ["F", "9b", 0.0689, 0.5142, 0.3901], ["F", "9b", 0.0864, 0.1935, 0.4628], ["F", "9b", 0.0878, 0.384, 0.5476], ["F", "9b", 0.0849, 0.3877, 0.0434], ["F", "9b", 0.1051, 0.0123, 0.6879], ["F", "9b", 0.1466, 0.018, 0.0531], ["F", "9b", 0.1678, 0.7674, 0.3936], ["F", "9b", 0.1806, 0.7781, 0.8842], ["F", "9b", 0.1932, 0.116, 0.4677]], "relaxed_in": "r²SCAN", "starting_structure": "a guess, made by putting other elements into another crystal's structure, and relaxing or resizing it with learned potentials"}, "ground_state": {"method": "r²SCAN", "program": "dft", "energy_above_hull_meV_per_atom": 18, "magnetic_order": "none"}, "notes_on_the_results": {"notes": ["By Löwdin's projections, In1's p orbital along the axis of Vzz holds 0.31 electrons, and the two across it 0.35 each on average; In2's p orbital along the axis of Vzz holds 0.32 electrons, and the two across it 0.35 each on average. These counts move charge from anions to cations, so they compare only between sites with like neighbours, and to about 0.03 electron. In our tests an imbalance of under 0.2 electron followed the gradient poorly.", "At Ca1, Ca2, Ca3, Ca4, Ca5, F1, F2, F3, F4, F5, F6, F7, F8, F9, F10, F11, F12, F13, F14 and F15, a coarser mesh of k-points may change the gradient by up to a quarter, or by 0.04 × 10²¹ V/m² where it is small.", "Where the asymmetry is near 1, Vzz's sign and axis say little.", "The remaining notes are on the crystal's structure and ground state.", "The ground state's Fermi level lies about 0.4 eV above a gap of about 5.0 eV, with 1 electron between them for every 62 atoms, and about 0.2 eV below a gap of about 0.7 eV, with 1 hole between them for every 62 atoms. A functional without exact exchange, or a high symmetry, can spread out a carrier that the real crystal traps.", "In our runs, under 1% of the halogen-rich crystals that began from a measured structure were metals without moments. So the real crystal may distort, split its valences or take moments, and have a gap, though HSE06 seldom opened one in such a metal's own structure."]}, "run_times": {"this_property": ["r²SCAN single point with electric field gradients, 2 runs (62 atoms): 34 s (80 k-points) and 2.6 min (135 k-points) on 16 vCPUs.", "r²SCAN single point (62 atoms, 135 k-points): 1.8 min on 16 vCPUs (AMD EPYC).", "Together these used 79 vCPU-minutes."]}}